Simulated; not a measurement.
{"formula": "CuMnTeS", "space_group": "R3m", "property": "magnetocrystalline anisotropy and orbital moments", "method": {"name": "r²SCAN with spin–orbit coupling, in the projected form, by second variation, summed by tetrahedra", "program": "dft", "known_error": "On 20 ferromagnetic metals in our tests, given their measured structures and orders, it had the measured easy direction for 16 and the anisotropy constant within a factor of two for 10, but another order can reverse its sign. r²SCAN has no unique form for spins that can tilt. On 60 random magnets with small cells, in the DFT code but with smearing, older PAW data and coarser k-meshes, the spin–orbit part in its multicollinear form, which we trust less, differed from the projected form's by a median of 21%, and had the other sign for 6. In the projected form, second variation came within 10% of self-consistent runs for 56 of the 58 of those that had both."}, "notes": ["The anisotropy is for 0 K, and includes the dipolar energy. We haven't tested the orbital moments against measurements.", "The remaining notes are on the crystal's structure and ground state.", "A non-collinear magnetic order, of which none was calculated, may be lower.", "Without a U, r²SCAN can turn an insulating sulfide or selenide with moments into a metal, as r²SCAN did GaV₄S₈ in our tests, though most such metals had no gap in HSE06 either.", "r²SCAN can give a metal moments that are too large, or that the real one lacks, and can choose the wrong order."], "caution": "The crystal's structure or ground state is in some doubt; see the notes after the results.", "values": {"anisotropy_constant_MJ_per_m3": 0.32, "anisotropy_energy_meV_per_magnetic_atom": 0.18, "easy_axis": "b", "hard_axis": "[1 0.50 −0.02]", "direction_is_clear_of_the_k_point_error": true, "orbital_moments_μB": {"spins along b": {"Cu": 0.005, "Mn": 0.013, "Te": 0.024}, "spins along [0.58 0.29 1]": {"Cu": 0.001, "Mn": 0.003, "Te": 0.012}}}, "structure": {"cell": {"a": 3.969, "c": 20.346}, "sites": [["Cu", "3a", 0, 0, 0], ["Mn", "3a", 0, 0, 0.4779], ["Te", "3a", 0, 0, 0.6132], ["S", "3a", 0, 0, 0.1112]], "relaxed_in": "r²SCAN", "starting_structure": "a calculated one from the Alexandria database"}, "ground_state": {"method": "r²SCAN", "program": "dft", "energy_above_hull_meV_per_atom": 77, "magnetic_order": "antiferromagnetic"}, "notes_on_the_results": {"notes": ["In the calculated order, spins are opposed in 2/3 of the Mn–Mn pairs at 3.97 Å. The real crystal's pattern can be another.", "Spin–orbit coupling is added to the collinear state by second variation. In r²SCAN the spin moments within atomic spheres are Cu ±0.04, Mn ±4.10, Te ±0.04 μB.", "The easiest direction is b. Spins along [0.58 0.29 1] cost 0.182 meV per magnetic atom more, and along [1 0.50 −0.02], the hardest, 1.609. The barrier between the first two is K = 0.316 MJ/m³, to within about 0.076 from the k-points and how they are summed. The order has less symmetry than the crystal, and this is for the domain whose spins are reversed by the shortest step along [110] and kept by that along b.", "In meV per magnetic atom, the energy along [0.58 0.29 1] less that along b is made of +0.195 from spin–orbit coupling in second variation with smearing, −0.031 from removing the smearing and +0.018 from the dipolar fields between the atoms (without a sample's shape). Half the change in each element's spin–orbit energy is Cu −0.020, Mn −0.191, Te +0.355, S +0.005. That splits what two elements cause together equally between them, and would add up to the first part if second order were exact.", "Orbital moments are means over a site's atoms, projected on orthogonalised (Löwdin) atomic orbitals, in second variation, and positive where parallel to the atom's spin.", "The dipolar part is summed over the spin density of the run without spin–orbit coupling. It leaves out each atom's field on itself, taking an atom to be all the points that lie nearest to it. With touching spheres as the atoms, it would be +0.014 meV per magnetic atom, in place of +0.018.", "In its projected form, r²SCAN sees the spin density only along the direction that is being tested, so a tilt of the spins away from that direction has no exchange field.", "The finest k-mesh has 6,804 points. The directions' energies are summed on it by tetrahedra, which have no smearing but converge more slowly with the k-mesh. The density, the spin and orbital moments and the elements' shares have a Gaussian smearing of 0.1 eV. The PAW data and the cutoff, of 528 eV, are the defaults of the DFT code.", "The remaining notes are on the crystal's structure and ground state.", "In its magnetic order, a distortion strains the crystal by up to 1.5% and shifts atoms by up to 0.01 Å, which is averaged out in the structure that is given."]}, "run_times": {"this_property": ["r²SCAN single point (8 atoms, 252 k-points, spin-polarised): 16 s on 8 vCPUs (Intel Xeon).", "NumPy and SciPy, dipolar sum over the spin density: 2 s on 8 vCPUs (Intel Xeon).", "r²SCAN single point with force-theorem magnetic anisotropy, continued from the converged state, 2 runs (8 atoms, 252 k-points, spin-polarised): 10 min (2,016-point k-mesh for the non-self-consistent bands) and 26 min (6,804-point k-mesh for the non-self-consistent bands) on 8 vCPUs (Intel Xeon).", "Together these used 4.8 vCPU-hours."]}}